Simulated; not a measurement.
{"reaction": "RhCl(PF3)2 + H2 → RhH(PF3)2 + HCl", "what": "Exchange of Cl in chlorobis(trifluorophosphine)rhodium with H2, in the gas", "ligands": {"PF3": "trifluorophosphine"}, "about": "Each species is calculated as one uncharged molecule in vacuum, in its lowest form found, whatever its form in a real solid, liquid or vapour. Molecules are chosen to fill series, and some have never been made.", "series": ["Exchange of Cl in RhCl(PF3)2 with a co-reactant, in the gas"], "method": {"program": "The DFT code, in Gaussian basis sets, with all electrons and scalar relativity (X2C).", "structures": "Shapes, conformers and spins were searched with the learned potential OrbMol-v2. The lowest few of each spin were then relaxed in PBE0-D3(BJ), which also gave the harmonic vibrations. That used x2c-TZVPPall on C and H, and the energies' basis on other atoms.", "energies": "Single points on those structures, each with a search for lower electronic states, in x2c-TZVPPall (quadruple zeta from K on) with added diffuse functions, and with no counterpoise correction. Open shells are unrestricted, and so is a singlet where that lowers it. Each species has the spin that is lowest in ωB97M-V, which is the main method. ωB97M(2) is a double hybrid. Its second-order term can fail badly for a partly filled d shell, above all in the first row.", "CCSD(T)": "On restricted Hartree–Fock orbitals, in x2c-TZVPPall, plus MP2's change on going to x2c-QZVPPall with added diffuse functions. Hf to Hg instead have cc-pwCVTZ-PP and cc-pwCVQZ-PP, with core potentials. The valence is correlated, with any shells just under it, and the rest is frozen. It isn't extrapolated to a complete basis.", "thermal_terms": "An ideal gas at 1 bar, of rigid rotors with PBE0-D3(BJ)'s unscaled harmonic vibrations. The entropy of modes under about 100 cm⁻¹ is damped by Grimme's formula. Only one conformer counts, so entropies and free energies of floppy molecules are rough. All the methods share these terms, and the spin–orbit shift.", "charges_and_bond_orders": "Intrinsic charges and spin populations come from the DFT code's own form of intrinsic atomic orbitals, and bond orders are Wiberg–Mayer indices in similar orbitals.", "spin_orbit_coupling": "Its shift is that of self-consistent two-component PBE0, in a triple-zeta basis with spin–orbit core potentials on heavy atoms. A light degenerate radical has its first-order lowering instead, and a free F, Cl or Br atom has its hydride's shift plus that lowering (an atom's from the DFT code's built-in PBE atom)."}, "check_against_measurements": "This reaction counts as unchecked, as the check had too few cases like it. On 30 measured exchange enthalpies (nearly all the mean, per ligand, of replacing all of a centre's halides, methyls or hydrides with HF or water), ωB97M-V is off by a mean of 5 kJ/mol (11%), and passes the marks that were set beforehand.", "check_of_the_search": "Of 139 random reactions that were searched again, with 2.5 times the effort and other random starts, 0 of 263 species and 2 of 32 saddles came out over 4 kJ/mol lower. The largest fall in a barrier was 41 kJ/mol (13%). The reaction enthalpies moved by a mean of 0.1 kJ/mol (0.04%). That leaves out 1 whose repeat hadn't ended.", "products_less_reactants": {"enthalpy_at_298_K_kJ_per_mol": {"ωB97M-V": 78.6, "PBE0-D3(BJ)": 84.6, "r²SCAN-D4": 103.6, "ωB97M(2)": 91.5, "CCSD(T)": 88.0}, "agreement": "The 5 values agree on its sign. They span 25 kJ/mol, or 32% of ωB97M-V's.", "its_parts_kJ_per_mol": {"ωB97M-V electronic energy": 76.2, "spin–orbit shift": 0.0, "PBE0-D3(BJ) zero-point energy": 4.8, "heating to 298 K": -2.3}, "PBE0-D3(BJ)_entropy_at_298_K_J_per_mol_K": 36, "ωB97M-V_Gibbs_energy_at_1_bar_kJ_per_mol": {"298 K": 68, "500 K": 60, "700 K": 53}, "D3(BJ)_dispersion's_part_of_PBE0's_value_kJ_per_mol": 8.0}, "barrier": {"path": "One step, in the reactant's spin, in which one molecule of the co-reactant binds to the centre, and passes a hydrogen to the leaving ligand's donor atom. No other mechanism was searched, and one may be faster. Oxidative addition followed by reductive elimination, a common path on a centre with d electrons to spare, wasn't searched.", "search": "It's the lowest found in 16 tries with the learned potential OrbMol-v2, refined in ωB97M-V. It was followed downhill to both sides in ωB97M-V too. ", "check_against_measurements": "This kind of step is unchecked, as the check had no such case. A check on 9 measured activation energies (of β-hydride elimination from alkyls of B, Al and Ga, and of the decay of SiH4, Si2H6 and GeH4) missed its marks, as only 5 gave a saddle in PBE0. With ωB97M-V added for such saddles, 9 of the same cases give one, and ωB97M-V is off by a mean of 10 kJ/mol (6.3%), and most on Si2H6, whose saddle lies under its products. Its changes between like molecules are 83% off, and too few are clear for a verdict.", "notes": ["PBE0-D3(BJ) gave no saddle here that could be followed down to both sides, so for this barrier the structures and vibrations of the saddle and the reactants are ωB97M-V's.", "In enthalpy the saddle lies below the separate products, so parting those takes more than this barrier."], "from_the_separate_reactants_to_the_saddle_without_tunnelling": {"enthalpy_at_298_K_kJ_per_mol": {"ωB97M-V": 13.3, "PBE0-D3(BJ)": 9.6, "r²SCAN-D4": 19.2, "ωB97M(2)": 15.5, "CCSD(T)": 19.2}, "agreement": "The 5 values agree on its sign. They span 10 kJ/mol, or 72% of ωB97M-V's.", "its_parts_kJ_per_mol": {"ωB97M-V electronic energy": 14.5, "spin–orbit shift": 0.1, "ωB97M-V zero-point energy": 5.3, "heating to 298 K": -6.6}, "ωB97M-V_entropy_at_298_K_J_per_mol_K": -121, "ωB97M-V_Gibbs_energy_at_1_bar_kJ_per_mol": {"298 K": 49, "500 K": 75, "700 K": 101}, "D3(BJ)_dispersion's_part_of_PBE0's_value_kJ_per_mol": -3.6}, "saddle_in_ωB97M-V_with_PBE0's_charges_and_orders": {"imaginary_wavenumber_cm⁻¹": 178, "breaking": [{"bond": "H–H", "length_Å": 1.477, "order": 0.15}, {"bond": "Rh–Cl", "length_Å": 2.485, "order": 0.25}], "forming": [{"bond": "Cl–H", "length_Å": 1.388, "order": 0.69}, {"bond": "Rh–H", "length_Å": 1.636, "order": 0.46}], "moving_hydrogen's_intrinsic_charge_e": 0.2, "centre's_intrinsic_charge_e": -0.11, "atoms_Å": "Rh 0.000 0.000 0.000; Cl 2.159 0.197 1.215; F -2.566 -0.388 2.002; P -1.458 0.619 1.560; F -2.377 1.851 1.290; F -0.940 1.026 2.977; F -2.938 -0.148 -1.265; P -1.410 -0.360 -1.527; F -1.302 0.453 -2.850; F -1.492 -1.786 -2.147; H 0.999 -0.468 -1.208; H 1.933 -0.198 -0.096"}}, "rates": {"method": "Transition-state theory for this one path, with no tunnelling or recrossing, for a free precursor molecule in 100 Pa of the co-reactant. It's capped where the step or its reverse would outrun the collisions of hard spheres 5 Å across. Oxidative addition followed by reductive elimination, a common path on a centre with d electrons to spare, wasn't searched. It's the forward rate alone, in the high-pressure limit, so a small molecule at a reactor's pressure can be far slower, and a surface far faster. The rates aren't checked against measurements, and an error of 10 kJ/mol changes one 8-fold at 300 °C. The methods share their entropies, whose error can be tenfold too, and isn't in the spread.", "200 °C": {"log10_of_the_rate_per_s": {"ωB97M-V": 0.1, "PBE0-D3(BJ)": -0.6, "r²SCAN-D4": -2.7, "ωB97M(2)": -1.4, "CCSD(T)": -1.0}, "spread_across_methods_in_powers_of_ten": 2.8, "in_ωB97M-V": {"set_by": "the products' parting", "ΔH_kJ_per_mol": 77, "log10_of_the_prefactor_of_exp(−ΔH/RT)_per_s": 8.6}}, "300 °C": {"log10_of_the_rate_per_s": {"ωB97M-V": 1.6, "PBE0-D3(BJ)": 1.0, "r²SCAN-D4": -0.7, "ωB97M(2)": 0.4, "CCSD(T)": 0.7}, "spread_across_methods_in_powers_of_ten": 2.3, "in_ωB97M-V": {"set_by": "the products' parting", "ΔH_kJ_per_mol": 76, "log10_of_the_prefactor_of_exp(−ΔH/RT)_per_s": 8.5}}, "400 °C": {"log10_of_the_rate_per_s": {"ωB97M-V": 2.6, "PBE0-D3(BJ)": 2.1, "r²SCAN-D4": 0.6, "ωB97M(2)": 1.6, "CCSD(T)": 1.9}, "spread_across_methods_in_powers_of_ten": 1.9, "in_ωB97M-V": {"set_by": "the products' parting", "ΔH_kJ_per_mol": 76, "log10_of_the_prefactor_of_exp(−ΔH/RT)_per_s": 8.5}}}, "species": [{"species": "RhCl(PF3)2", "name": "chlorobis(trifluorophosphine)rhodium", "formula": "ClF6P2Rh", "spin": "singlet", "spins_tried": ["singlet", "triplet"], "starts_relaxed": {"by the learned potential": 22, "by DFT, until clearly higher": 5}, "in_PBE0-D3(BJ)": {"bonds_to_the_centre": [{"ligand": "Cl", "count": 1, "distances_Å": {"Rh–Cl": 2.232}, "bond_order": 0.53, "relaxed_force_constant_N_per_m": 220, "ligand's_intrinsic_charge_e": -0.52}, {"ligand": "PF3", "count": 1, "distances_Å": {"Rh–P": 2.078}, "bond_order": 1.05, "relaxed_force_constant_N_per_m": 330, "ligand's_intrinsic_charge_e": 0.33}, {"ligand": "PF3", "count": 1, "distances_Å": {"Rh–P": 2.137}, "bond_order": 0.85, "relaxed_force_constant_N_per_m": 255, "ligand's_intrinsic_charge_e": 0.17}], "angles_degrees": {"Cl–Rh–P": [103, 167], "P–Rh–P": [90]}, "centre's_charge_e": {"intrinsic": 0.02, "Bader": 0.12}, "dipole_moment_D": 2.61, "highest_filled_level_eV": -7.64, "orbital_gap_eV": 4.22, "zero_point_energy_kJ_per_mol": 61.2, "entropy_at_298_K_J_per_mol_K": 471, "strongest_harmonic_infrared_bands_[cm⁻¹,km/mol]": [[526, 139], [879, 335], [906, 288], [923, 203], [950, 587]], "atoms_Å": "Rh 0.000 0.000 0.000; Cl 1.912 0.069 1.149; F -2.802 0.098 1.449; P -1.390 0.734 1.360; F -1.816 2.218 1.246; F -1.007 0.699 2.853; F -2.513 0.942 -1.799; P -1.544 -0.226 -1.460; F -1.041 -0.548 -2.898; F -2.605 -1.353 -1.327"}}, {"species": "H2", "name": "hydrogen", "formula": "H2", "smiles": "[H][H]", "spin": "singlet"}, {"species": "RhH(PF3)2", "name": "hydridobis(trifluorophosphine)rhodium", "formula": "HF6P2Rh", "spin": "singlet", "spins_tried": ["singlet", "triplet"], "starts_relaxed": {"by the learned potential": 22, "by DFT, until clearly higher": 3}, "in_PBE0-D3(BJ)": {"bonds_to_the_centre": [{"ligand": "H", "count": 1, "distances_Å": {"Rh–H": 1.517}, "bond_order": 0.85, "relaxed_force_constant_N_per_m": 293, "ligand's_intrinsic_charge_e": -0.03}, {"ligand": "PF3", "count": 2, "distances_Å": {"Rh–P": 2.175}, "bond_order": 0.75, "relaxed_force_constant_N_per_m": 191, "ligand's_intrinsic_charge_e": 0.09}], "angles_degrees": {"H–Rh–P": [81], "P–Rh–P": [144]}, "centre's_charge_e": {"intrinsic": -0.16, "Bader": -0.06}, "dipole_moment_D": 1.64, "highest_filled_level_eV": -7.06, "orbital_gap_eV": 4.35, "zero_point_energy_kJ_per_mol": 74.5, "entropy_at_298_K_J_per_mol_K": 450, "strongest_harmonic_infrared_bands_[cm⁻¹,km/mol]": [[494, 275], [859, 996], [878, 312], [887, 166], [926, 164]], "atoms_Å": "Rh 0.000 0.000 0.000; H -0.019 1.266 -0.836; F -1.961 -2.084 -1.578; P -1.212 -0.712 -1.661; F -2.443 0.183 -1.994; F -0.667 -0.841 -3.121; F -0.984 2.570 1.550; P 0.113 1.464 1.606; F 1.337 2.415 1.806; F -0.088 1.040 3.099"}}, {"species": "HCl", "name": "hydrogen chloride", "formula": "HCl", "smiles": "Cl", "spin": "singlet"}], "run_times": ["search over shapes, conformers and spins, with the learned potential OrbMol-v2, 4 runs (2 to 10 atoms): 9 to 58 s each on 4 vCPUs (AMD EPYC).", "PBE0-D3(BJ) relaxations and vibrations, in the DFT code, 2 runs (10 atoms): 318 to 603 s each on 8 vCPUs (AMD EPYC).", "single points in four functionals, with PBE0's charges and bond orders, in the DFT code, 4 runs (10 to 12 atoms): 150 to 264 s each on 8 vCPUs (AMD EPYC, Intel Xeon).", "PBE0-D3(BJ) relaxations and vibrations, in the DFT code, 2 runs (2 atoms): 3 to 4 s each on 4 vCPUs (AMD EPYC).", "single points in four functionals, with PBE0's charges and bond orders, in the DFT code, 3 runs (2 atoms): 7 to 10 s each on 4 vCPUs (AMD EPYC).", "PBE0 single points without and with spin–orbit coupling, in the DFT code, 6 runs (2 to 10 atoms): 3 to 32 s each on 4 vCPUs (AMD EPYC).", "CCSD(T) in a triple-zeta basis, and MP2 in a quadruple-zeta one, in the DFT code, 4 runs (10 to 12 atoms): 269 to 728 s each on 16 vCPUs (AMD EPYC).", "CCSD(T) in a triple-zeta basis, and MP2 in a quadruple-zeta one, in the DFT code, 3 runs (2 atoms): 3 s each on 4 vCPUs (AMD EPYC).", "search for the saddle point, with the learned potential OrbMol-v2 (12 atoms): 206 s on 4 vCPUs (AMD EPYC).", "PBE0-D3(BJ) saddle search and vibrations, in the DFT code (12 atoms): 245 s on 8 vCPUs (AMD EPYC).", "ωB97M-V saddle search, relaxations and vibrations, in the DFT code (12 atoms): 910 s on 16 vCPUs (AMD EPYC).", "PBE0 single points without and with spin–orbit coupling, in the DFT code (12 atoms): 19 s on 8 vCPUs (AMD EPYC)."]}